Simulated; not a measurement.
{"formula": "SrGa2O4", "space_group": "P2_1", "property": "point defect", "of": {"defect": "Ga vacancy", "site": ["Ga", "2a", 0.2942, 0.333, 0.8094]}, "method": {"name": "HSE06 supercell at one k-point, with the atoms held where r²SCAN left them after a search in PBEsol, and corrected for its size", "program": "VASP 6.6.1, with our DFT code for the band gap and the permittivities, and pydefect 0.10.1 for the correction"}, "notes": ["Only the nearest neighbours are listed, so longer bonds may be left out.", "The remaining notes are on the crystal's structure and ground state.", "The gap in r²SCAN is typically 20 to 30% too narrow, by our tests."], "caution": "Some of these results are doubtful; see the notes after them.", "structure": {"cell": {"a": 5.316, "b": 8.984, "c": 8.496, "beta": 93.77}, "sites": [["Sr", "2a", 0.1964, 0, 0.0361], ["Sr", "2a", 0.2459, 0.008, 0.49], ["Ga", "2a", 0.1927, 0.6756, 0.3242], ["Ga", "2a", 0.2239, 0.6726, 0.7159], ["Ga", "2a", 0.2694, 0.3449, 0.2024], ["Ga", "2a", 0.2942, 0.333, 0.8094], ["O", "2a", 0.0627, 0.7931, 0.852], ["O", "2a", 0.0894, 0.4841, 0.7298], ["O", "2a", 0.0961, 0.7361, 0.5201], ["O", "2a", 0.1165, 0.1568, 0.7898], ["O", "2a", 0.3419, 0.4925, 0.3469], ["O", "2a", 0.3694, 0.4075, 0.0103], ["O", "2a", 0.3944, 0.8293, 0.2699], ["O", "2a", 0.4293, 0.1685, 0.2643]], "relaxed_in": "r²SCAN", "starting_structure": "a guess, made by putting other elements into another crystal's structure, and relaxing or resizing it with learned potentials"}, "values": {"host_band_gap_eV": 4.81, "stable_charges": [3, 2, 1, -1, -3], "transition_levels": [{"charges": "+3/+2", "above_valence_band_eV": 0.81, "below_conduction_band_eV": 4.0}, {"charges": "+2/+1", "above_valence_band_eV": 1.35, "below_conduction_band_eV": 3.46}, {"charges": "+1/-1", "above_valence_band_eV": 1.85, "below_conduction_band_eV": 2.96}, {"charges": "-1/-3", "above_valence_band_eV": 3.14, "below_conduction_band_eV": 1.67}]}, "ground_state": {"method": "r²SCAN", "program": "our DFT code", "energy_above_hull_meV_per_atom": 7, "magnetic_order": "none"}, "notes_on_the_results": {"notes": ["Charges from +3 to −3 were calculated, in a supercell of 56 atoms whose images lie 9.7 Å apart. There, at one mean-value k-point, away from Γ, VASP relaxed 56 defect structures with PBEsol, and then, with r²SCAN, the best at each charge that the defect held. A relaxation stops, often at its first step in the second functional, once it is predicted to gain under 4 meV more in the first or 8 meV in the second, and that gain is counted. One that runs out of steps may have up to 50 meV left. The size correction (after Kumagai and Oba) uses a static permittivity of 7.8 to 11.1 by axis. Of three sites it is on the one that is lowest at a charge of −3, by 0.12 and 0.47 eV in PBEsol. Its other charges were started only there, and on another site its levels may differ. Of the four sites that Ga has, only three were calculated.", "VASP then ran HSE06 on seven of the defect's structures and on the perfect cell, with the atoms held. Those are the states that were stable in r²SCAN or might become so, and the hybrid hasn't tested any other charge. The valence-band top is the perfect cell's highest level, moved by r²SCAN's step from its k-point to the true top, and the gap of 4.8 eV is HSE06's by our DFT code.", "As the Fermi level rises through the gap, the defect's charge goes from +3 to +2, then +1, then −1, then −3. (+3/+2) lies 0.81 eV above the valence-band top and 4.00 eV below the conduction-band bottom. (+2/+1) lies 1.35 eV above the valence-band top and 3.46 eV below the conduction-band bottom. (+1/−1) lies 1.85 eV above the valence-band top and 2.96 eV below the conduction-band bottom. It takes more than one electron at once (negative U), and there the charge 0 lies 0.20 eV higher. (−1/−3) lies 3.14 eV above the valence-band top and 1.67 eV below the conduction-band bottom. It takes more than one electron at once (negative U), and there the charge −2 lies 0.21 eV higher.", "Counting from the valence-band top, the study from r²SCAN's energies, in the same gap, has (+3/+2) at 0.41 eV; (+2/+1) at 1.38 eV; (+1/0) at 1.76 eV; (0/−1) at 1.82 eV; (−1/−2) at 3.01 eV; (−2/−3) at 3.02 eV.", "At a charge of −3, one O atom nearby moves 1.0 Å away from the site, and then has 1 Ga at 1.80 Å and 2 Sr at 2.38 to 2.57 Å, while 2 other O atoms move 0.5 to 0.7 Å away from the site. At a charge of −1, one O atom nearby moves 1.2 Å, and then has 1 O at 1.49 Å, while 2 other O atoms move 0.9 to 1.1 Å. At a charge of +1, one O atom nearby moves 2.4 Å, into the empty site, and then has 2 O at 1.46 to 1.51 Å. At a charge of +2, with one unpaired electron and 65% of the atoms' spin on one O, one O atom nearby moves 2.6 Å, into the empty site, and then has 2 O at 1.39 to 1.49 Å. At a charge of +3, one O atom nearby moves 1.6 Å, into the empty site, and then has 2 O at 1.43 Å, while one other O atom moves 1.4 Å towards the site, and 4 atoms have between them formed 3 O–O bonds of 1.42 to 1.47 Å.", "At a charge of +1, HSE06 leaves a force of 1.3 eV/Å, net of any in the perfect cell, on an atom, so that state might gain up to some tenths of an eV by relaxing.", "At a charge of +1 and −1 at least one starting structure didn't settle, or rearranged the whole cell, and is left out. At a charge of −1 or above, the vacancy's holes can bond the anions around it in many ways. So further starting structures brought those anions together, or moved one towards the empty site. The most promising new structures, if any, were also relaxed in r²SCAN, and count where it finds them clearly lower. A still lower one isn't ruled out.", "In the study in r²SCAN, the last hole at a charge of +3 is bound hardly more deeply, if at all, than one that traps itself in the perfect crystal, which gains 1.02 eV with its self-interaction avoided. So it may belong or pass to the host, and that charge may not be stable. HSE06 often makes so wide a gap too narrow, by a few tenths of an eV or, in the widest, by over 2 eV, so levels may lie further from one edge or both than is given, and one just inside the true gap may be missed.", "The remaining notes are on the crystal's structure and ground state.", "The crystal lies 7 meV per atom above another structure of this formula, one from the Materials Project in space group P2_1/c."], "on_the_method": {"known_error": "This sort of defect wasn't checked systematically, but donors' levels deeper than 0.1 eV were 0.3 eV from measured ones on average, and anion vacancies' 0.5 eV."}}, "run_times": {"this_property": ["Our DFT code, r²SCAN single point (28 atoms, 24 k-points): 35 s on 4 vCPUs (Intel Xeon).", "Our DFT code, HSE06 single point (28 atoms, 16 k-points): 3.2 min on 16 vCPUs (Intel Xeon).", "Our DFT code, r²SCAN single point with band energies (28 atoms, 54 k-points, bands at 4 k-points): 11 s on 16 vCPUs (AMD EPYC).", "Our DFT code, r²SCAN DFPT Γ-point phonons, permittivity and Born charges with their ground state (28 atoms, 24 k-points, further k-points of its own for the field's response): 6.7 min on 16 vCPUs (Intel Xeon).", "pydefect, finite-size charge corrections, 68 runs: 1 to 3 s each on 4 vCPUs, summing to 2.5 min.", "Its runs, timed or not, include those on the perfect crystal, and the semilocal search for the defect's structures."]}}